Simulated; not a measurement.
{"formula": "Ag6SeF5", "space_group": "C2/m", "property": "magnetic ground state among collinear orders", "method": {"name": "r²SCAN", "program": "dft", "known_error": "On oxides and halides that come out as metals without a U in our tests, it told rightly whether a magnet has a net moment or is an antiferromagnet in 25 of 44, and gave moments to 32 of 38 that have no magnetic order. Its competing phases and elements may have used any of our builds. Put on one zero, their energies agreed within 0.13 meV per atom in nine of ten, but about one magnetic run in fifty ended in another state."}, "structure": {"cell": {"a": 6.448, "b": 11.681, "c": 5.252, "beta": 111.6}, "sites": [["Ag", "4i", 0.2376, 0, 0.6936], ["Ag", "8j", 0.2461, 0.1702, 0.2344], ["Se", "2a", 0, 0, 0], ["F", "2d", 0, 0.5, 0.5], ["F", "4g", 0, 0.3466, 0], ["F", "4h", 0, 0.2008, 0.5]], "relaxed_in": "r²SCAN", "starting_structure": "a calculated one from the Alexandria database"}, "values": {"magnetic_order": "none", "kind_of_order_is_decided_in_this_method": true, "net_moment_μB_per_formula_unit": 0.0}, "ground_state": {"method": "r²SCAN", "program": "dft", "energy_above_hull_meV_per_atom": 24}, "notes_on_the_results": {"notes": ["No lower state came from starting with parallel or opposed spins."]}}